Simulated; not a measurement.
{"formula": "Y2CuSe4", "space_group": "P2_1/m", "property": "band gap", "method": {"name": "HSE06, without phonons or spin–orbit coupling", "program": "dft", "known_error": "In our tests HSE06 closed several narrow gaps, of up to 0.3 eV, and an optical one of 0.75 eV. A zero can also be false where the real crystal has a lower symmetry."}, "notes": ["The calculation keeps the crystal's symmetry, so it could miss a gap that needs orbitals or charges to order, or atoms to pair."], "values": {"band_gap_eV": 0.0}, "structure": {"cell": {"a": 6.965, "b": 5.867, "c": 8.042, "beta": 106.73}, "sites": [["Y", "2e", 0.2309, 0.25, 0.4313], ["Y", "2e", 0.239, 0.25, 0.9353], ["Cu", "2e", 0.7599, 0.25, 0.3159], ["Se", "2e", 0.9308, 0.25, 0.1022], ["Se", "2e", 0.933, 0.25, 0.6141], ["Se", "4f", 0.4856, 0.5093, 0.2461]], "relaxed_in": "r²SCAN", "starting_structure": "a calculated one from the Alexandria database"}, "ground_state": {"method": "r²SCAN", "program": "dft", "energy_above_hull_meV_per_atom": 86, "band_gap_eV": 0.0, "magnetic_order": "none"}, "run_times": {"this_property": ["HSE06 single point with band energies (14 atoms, 48 k-points, bands at 6 k-points): 38 s on 16 vCPUs (AMD EPYC).", "HSE06 single point (14 atoms, 48 k-points): 32 s on 16 vCPUs (AMD EPYC).", "Together these used 19 vCPU-minutes."]}}